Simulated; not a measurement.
{"formula": "Ti2Mn2RhIrAl2", "space_group": "P-4m2", "property": "relaxed structure and formation energy", "method": {"name": "r²SCAN", "program": "dft", "known_error": "On magnetic metals in our tests, it missed measured formation enthalpies by 0.08 eV per atom and volumes by 2% on average. Its competing phases and elements may have used any of our builds. Put on one zero, their energies agreed within 0.13 meV per atom in nine of ten, but about one magnetic run in fifty ended in another state."}, "notes": ["A learned potential took the relaxation's first steps, and DFT finished it. No distortion of lower symmetry was looked for, except any that an order of spins or orbitals brings, so the crystal may be unstable against one.", "The values with spin–orbit coupling rest on a further run, with no atom moved and the spins started along c. All the others leave it out.", "The hull is built from a list of measured and predicted phases of these elements, in the same method. Most of those were relaxed by a learned potential and then loosely by DFT, which in a few left the potential's cell as it was.", "In our tests the cohesive energies of 22 transition metals missed by 0.4 eV per atom on average, and a compound carries its elements' errors in proportion.", "A label such as Mn1 counts that element's sites, in the structure's order.", "Our list of phases has no other structure of this formula, so none was compared.", "r²SCAN can give a metal moments that are too large, or that the real one lacks, and can choose the wrong order."], "caution": "Some of these results are doubtful; see the notes after them.", "values": {"formation_energy_eV_per_atom": -0.705, "energy_above_hull_meV_per_atom": 25, "cohesive_energy_eV_per_atom": 5.15, "band_gap_eV": 0.0, "states_at_fermi_level_per_eV_per_atom": 0.26, "unenhanced_sommerfeld_coefficient_mJ_per_K2_per_mol_of_atoms": 0.61, "density_g_per_cm3": 8.33, "volume_Å3_per_atom": 13.83, "magnetic_order": "antiferromagnetic", "kind_of_order_is_decided_in_this_method": true, "net_moment_μB_per_formula_unit": 0.0, "formation_energy_with_spin_orbit_eV_per_atom": -0.703, "band_gap_with_spin_orbit_eV": 0.0, "states_at_fermi_level_with_spin_orbit_per_eV_per_atom": 0.27, "dimensions_of_bonding": 3, "is_polar": false, "nearest_neighbours_Å": {"Ti–Ir": 2.57, "Ti–Mn": 2.57, "Mn–Al": 2.59, "Rh–Al": 2.65}, "neighbours": {"Ti": "4 Mn (2 at 2.57 and 2 at 2.68 Å), 2 Ir at 2.57 Å, 2 Rh at 2.68 Å and 5 Al (1 at 2.94 and 4 at 2.99 Å)", "Mn1": "4 Al at 2.65 Å, 4 Ti at 2.68 Å, 4 Rh at 2.99 Å and 2 Ir at 3.09 Å", "Mn2": "4 Ti at 2.57 Å, 4 Al at 2.59 Å, 4 Ir at 2.99 Å and 2 Rh at 3.09 Å", "Rh": "4 Al at 2.65 Å, 4 Ti at 2.68 Å and 6 Mn (4 at 2.99 and 2 at 3.09 Å)", "Ir": "4 Ti at 2.57 Å, 4 Al at 2.59 Å and 6 Mn (4 at 2.99 and 2 at 3.09 Å)", "Al": "4 Mn (2 at 2.59 and 2 at 2.65 Å), 2 Ir at 2.59 Å, 2 Rh at 2.65 Å and 5 Ti (1 at 2.94 and 4 at 2.99 Å)"}, "lowest_mixture_of_other_formulas": [{"formula": "Ti13Ir8Al9", "space_group": "R3m", "share_of_atoms": 0.268, "formation_energy_eV_per_atom": -0.921, "structure_is_by_analogy": true}, {"formula": "RhAl", "space_group": "Pm-3m", "share_of_atoms": 0.25, "formation_energy_eV_per_atom": -1.167, "structure_is_from": "the Materials Project"}, {"formula": "Ti2MnIr", "space_group": "Fm-3m", "share_of_atoms": 0.214, "formation_energy_eV_per_atom": -0.682, "structure_is_from": "the Materials Project"}, {"formula": "Ti3Mn8Al5", "space_group": "I4/mmm", "share_of_atoms": 0.143, "formation_energy_eV_per_atom": -0.321, "structure_is_from": "our own calculations"}, {"formula": "Mn", "share_of_atoms": 0.125}], "energy_above_that_mixture_meV_per_atom": 25}, "structure": {"cell": {"a": 4.23, "c": 6.183}, "sites": [["Ti", "2g", 0, 0.5, 0.2652], ["Mn", "1a", 0, 0, 0], ["Mn", "1c", 0.5, 0.5, 0.5], ["Rh", "1b", 0.5, 0.5, 0], ["Ir", "1d", 0, 0, 0.5], ["Al", "2g", 0, 0.5, 0.7404]], "relaxed_in": "r²SCAN", "before_relaxation": {"source": "a calculated one from the Open Quantum Materials Database", "space_group": "P-4m2", "cell": {"a": 4.249, "c": 6.008}, "sites": [["Ti", "2g", 0, 0.5, 0.2492], ["Mn", "1a", 0, 0, 0], ["Mn", "1c", 0.5, 0.5, 0.5], ["Rh", "1b", 0.5, 0.5, 0], ["Ir", "1d", 0, 0, 0.5], ["Al", "2g", 0, 0.5, 0.7507]]}}, "notes_on_the_results": {"notes": ["The states at the Fermi level are averaged over about 0.1 eV. Its bands overlap so little that this average may be what gives it most of them, so they and the Sommerfeld coefficient are only rough.", "The formation energy is relative to ω-Ti (lower in r²SCAN than its usual form), antiferromagnetic δ-Mn (lower in r²SCAN than its usual form), fcc Rh, fcc Ir and fcc Al.", "It has no gap, as the valence and conduction bands overlap, by at least 0.15 eV.", "With spin–orbit coupling it has no gap, as the valence and conduction bands overlap by at least 0.18 eV. Without it there is none, as they overlap by at least 0.15 eV. The two overlaps come from different k-points, so a change in them needn't all be the coupling's."]}, "run_times": {"relaxation_and_ground_state": ["The learned potential PET-OMat, first guess at the structure, which DFT may not use (8 atoms): 10 s on 4 vCPUs (AMD EPYC).", "r²SCAN single point, 10 runs (spin-polarised): from 15 s (8 atoms, 96 k-points) to 40 s (16 atoms, 196 k-points, light settings) on 4 vCPUs (AMD EPYC), summing to 4.1 min.", "r²SCAN single point, 8 runs (spin-polarised): from 14 s (16 atoms, 200 k-points, light settings) to 56 s (32 atoms, 128 k-points, light settings) on 16 vCPUs (AMD EPYC), summing to 3.9 min.", "r²SCAN relaxation, 2 runs (spin-polarised, 6 steps): 17 s (8 atoms, 392 k-points) and 45 s (16 atoms, 180 k-points) on 16 vCPUs (AMD EPYC).", "r²SCAN single point, 3 runs (8 atoms, spin-polarised, light settings): from 56 s (384 k-points) to 64 s (400 k-points) on 4 vCPUs (AMD EPYC), summing to 3.0 min.", "r²SCAN single point with band energies, 3 runs (16 atoms, 384 k-points, spin-polarised): from 43 s (bands at 26 k-points) to 78 s (bands at 205 k-points) on 16 vCPUs (AMD EPYC), summing to 2.8 min.", "r²SCAN single point with density of states (16 atoms, 108 k-points, 864-point k-mesh for the density of states, spin-polarised): 41 s on 16 vCPUs (AMD EPYC).", "r²SCAN+SOC single point with density of states (16 atoms, 108 k-points, 864-point k-mesh for the density of states): 1.8 min on 16 vCPUs (AMD EPYC).", "r²SCAN+SOC single point with band energies (16 atoms, 108 k-points, bands at 14 k-points): 47 s on 16 vCPUs (AMD EPYC).", "Together these used 3.4 vCPU-hours."]}}